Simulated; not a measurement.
{"formula": "Ba2VSi2O8", "space_group": "P4bm", "property": "infrared spectrum", "method": {"name": "r²SCAN+U (U = 1 eV on V), from the harmonic vibrations at Γ and the Born charges, with those charges from Berry phases, and with the electronic permittivity in HSE06", "program": "dft", "known_error": "In our tests of r²SCAN on 200 measured infrared and Raman lines of 41 crystals, half of the frequencies were within 1.6% and nine in ten within 7%, soft ones worst, but no intensity was compared with a measurement; none of those tests was on a magnet."}, "notes": ["In our tests HSE06's electronic permittivity was 5% below the measured one in MnO, and 7 to 25% below PBEsol+U's in four oxides.", "By symmetry, the optical modes are 6B1 + 10B2, seen in Raman spectra alone; 11A1 + 20E, seen in both Raman and infrared spectra; and 8A2, seen in neither.", "Only a few kinds of bond are examined in naming a mode's motion, so it may also stretch others.", "The lines are at their harmonic, transverse frequencies. Stability away from Γ wasn't calculated. Intensities are areas, averaged over directions and for a mole of the formula as it's written. A relative one has the largest as 100, and is null where symmetry forbids the line. Brackets give the direction of the field that is absorbed. Only the main shares of the kinetic energy are given.", "The remaining notes are on the crystal's structure and ground state.", "r²SCAN+U can choose the wrong magnetic order, or give one to a crystal that really has none.", "A U can give moments to a compound with one d electron that really has none, as it does the metal SrVO₃, and VO₂, whose ions really pair."], "caution": "The crystal's structure or ground state is in some doubt; see the notes after the results.", "values": {"infrared_active_lines": 31, "strongest_line_cm-1": 908, "its_intensity_km_per_mol": 2458, "total_intensity_km_per_mol": 9228, "highest_polar_longitudinal_frequency_cm-1": 1095, "lines": [{"frequency_cm-1": 49, "symmetry": "B1", "relative_intensity": null, "raman_active": true, "kinetic_energy": "Ba 99%"}, {"frequency_cm-1": 69, "symmetry": "E (⊥ c)", "relative_intensity": 6, "raman_active": true, "kinetic_energy": "Ba 63%, O 26%"}, {"frequency_cm-1": 82, "symmetry": "A2", "relative_intensity": null, "raman_active": false, "kinetic_energy": "Ba 90%"}, {"frequency_cm-1": 85, "symmetry": "E (⊥ c)", "relative_intensity": 1, "raman_active": true, "kinetic_energy": "Ba 90%"}, {"frequency_cm-1": 93, "symmetry": "B2", "relative_intensity": null, "raman_active": true, "kinetic_energy": "Ba 100%"}, {"frequency_cm-1": 101, "symmetry": "A1 (∥ c)", "relative_intensity": 0, "raman_active": true, "kinetic_energy": "Ba 89%"}, {"frequency_cm-1": 109, "symmetry": "A2", "relative_intensity": null, "raman_active": false, "kinetic_energy": "O 73%, V 20%"}, {"frequency_cm-1": 119, "symmetry": "E (⊥ c)", "relative_intensity": 1, "raman_active": true, "kinetic_energy": "Ba 43%, O 39%"}, {"frequency_cm-1": 123, "symmetry": "E (⊥ c)", "relative_intensity": 3, "raman_active": true, "kinetic_energy": "O 50%, Ba 30%"}, {"frequency_cm-1": 134, "symmetry": "A1 (∥ c)", "relative_intensity": 9, "raman_active": true, "kinetic_energy": "Ba 45%, O 31%, V 20%"}, {"frequency_cm-1": 145, "symmetry": "B2", "relative_intensity": null, "raman_active": true, "kinetic_energy": "Ba 71%, O 21%"}, {"frequency_cm-1": 154, "symmetry": "A2", "relative_intensity": null, "raman_active": false, "kinetic_energy": "O 75%, V 15%"}, {"frequency_cm-1": 157, "symmetry": "B2", "relative_intensity": null, "raman_active": true, "kinetic_energy": "O 48%, Ba 27%, Si 24%"}, {"frequency_cm-1": 162, "symmetry": "E (⊥ c)", "relative_intensity": 4, "raman_active": true, "kinetic_energy": "O 73%"}, {"frequency_cm-1": 165, "symmetry": "B1", "relative_intensity": null, "raman_active": true, "kinetic_energy": "O 83%, Si 16%"}, {"frequency_cm-1": 190, "symmetry": "E (⊥ c)", "relative_intensity": 1, "raman_active": true, "kinetic_energy": "O 86%"}, {"frequency_cm-1": 202, "symmetry": "E (⊥ c)", "relative_intensity": 0, "raman_active": true, "kinetic_energy": "O 84%, Si 15%"}, {"frequency_cm-1": 220, "symmetry": "E (⊥ c)", "relative_intensity": 0, "raman_active": true, "kinetic_energy": "O 84%"}, {"frequency_cm-1": 222, "symmetry": "A1 (∥ c)", "relative_intensity": 3, "raman_active": true, "kinetic_energy": "O 69%"}, {"frequency_cm-1": 232, "symmetry": "A2", "relative_intensity": null, "raman_active": false, "kinetic_energy": "O 66%, V 24%"}, {"frequency_cm-1": 251, "symmetry": "A1 (∥ c)", "relative_intensity": 0, "raman_active": true, "kinetic_energy": "O 91%"}, {"frequency_cm-1": 268, "symmetry": "B2", "relative_intensity": null, "raman_active": true, "kinetic_energy": "O 88%"}, {"frequency_cm-1": 272, "symmetry": "E (⊥ c)", "relative_intensity": 6, "raman_active": true, "kinetic_energy": "O 70%, Si 20%"}, {"frequency_cm-1": 276, "symmetry": "A1 (∥ c)", "relative_intensity": 0, "raman_active": true, "kinetic_energy": "O 58%, V 29%"}, {"frequency_cm-1": 321, "symmetry": "E (⊥ c)", "relative_intensity": 2, "raman_active": true, "kinetic_energy": "O 91%"}, {"frequency_cm-1": 336, "symmetry": "B1", "relative_intensity": null, "raman_active": true, "kinetic_energy": "O 96%"}, {"frequency_cm-1": 339, "symmetry": "E (⊥ c)", "relative_intensity": 0, "raman_active": true, "kinetic_energy": "O 54%, V 43%"}, {"frequency_cm-1": 378, "symmetry": "B1", "relative_intensity": null, "raman_active": true, "kinetic_energy": "O 99%"}, {"frequency_cm-1": 381, "symmetry": "E (⊥ c)", "relative_intensity": 0, "raman_active": true, "kinetic_energy": "O 83%, V 16%"}, {"frequency_cm-1": 396, "symmetry": "B2", "relative_intensity": null, "raman_active": true, "kinetic_energy": "O 89%"}, {"frequency_cm-1": 403, "symmetry": "E (⊥ c)", "relative_intensity": 76, "raman_active": true, "kinetic_energy": "O 61%, V 37%"}, {"frequency_cm-1": 445, "symmetry": "B2", "relative_intensity": null, "raman_active": true, "kinetic_energy": "O 96%"}, {"frequency_cm-1": 450, "symmetry": "A2", "relative_intensity": null, "raman_active": false, "kinetic_energy": "O 88%"}, {"frequency_cm-1": 459, "symmetry": "B1", "relative_intensity": null, "raman_active": true, "kinetic_energy": "O 62%, Si 38%"}, {"frequency_cm-1": 466, "symmetry": "A1 (∥ c)", "relative_intensity": 2, "raman_active": true, "kinetic_energy": "O 95%"}, {"frequency_cm-1": 468, "symmetry": "E (⊥ c)", "relative_intensity": 13, "raman_active": true, "kinetic_energy": "O 59%, Si 36%"}, {"frequency_cm-1": 479, "symmetry": "A2", "relative_intensity": null, "raman_active": false, "kinetic_energy": "O 51%, Si 42%"}, {"frequency_cm-1": 536, "symmetry": "E (⊥ c)", "relative_intensity": 0, "raman_active": true, "kinetic_energy": "O 59%, Si 24%, V 17%"}, {"frequency_cm-1": 568, "symmetry": "E (⊥ c)", "relative_intensity": 2, "raman_active": true, "kinetic_energy": "O 60%, V 20%, Si 20%"}, {"frequency_cm-1": 568, "symmetry": "B2", "relative_intensity": null, "raman_active": true, "kinetic_energy": "O 80%, Si 20%"}, {"frequency_cm-1": 576, "symmetry": "A1 (∥ c)", "relative_intensity": 12, "raman_active": true, "kinetic_energy": "O 68%, Si 29%"}, {"frequency_cm-1": 651, "symmetry": "A1 (∥ c)", "relative_intensity": 3, "raman_active": true, "kinetic_energy": "Si 59%, O 40%"}, {"frequency_cm-1": 661, "symmetry": "B2", "relative_intensity": null, "raman_active": true, "kinetic_energy": "Si 55%, O 45%"}, {"frequency_cm-1": 863, "symmetry": "E (⊥ c)", "relative_intensity": 42, "raman_active": true, "kinetic_energy": "O 84%, Si 15%", "motion": "stretches Si–O"}, {"frequency_cm-1": 890, "symmetry": "B1", "relative_intensity": null, "raman_active": true, "kinetic_energy": "O 59%, Si 41%", "motion": "stretches Si–O"}, {"frequency_cm-1": 908, "symmetry": "E (⊥ c)", "relative_intensity": 100, "raman_active": true, "kinetic_energy": "O 60%, Si 40%", "motion": "stretches Si–O"}, {"frequency_cm-1": 926, "symmetry": "B2", "relative_intensity": null, "raman_active": true, "kinetic_energy": "O 80%, Si 20%", "motion": "stretches Si–O"}, {"frequency_cm-1": 931, "symmetry": "A2", "relative_intensity": null, "raman_active": false, "kinetic_energy": "O 72%, V 24%", "motion": "stretches V–O"}, {"frequency_cm-1": 935, "symmetry": "A1 (∥ c)", "relative_intensity": 14, "raman_active": true, "kinetic_energy": "O 74%, V 23%", "motion": "stretches V–O"}, {"frequency_cm-1": 950, "symmetry": "A1 (∥ c)", "relative_intensity": 8, "raman_active": true, "kinetic_energy": "O 79%, Si 19%", "motion": "stretches Si–O"}, {"frequency_cm-1": 970, "symmetry": "E (⊥ c)", "relative_intensity": 17, "raman_active": true, "kinetic_energy": "O 74%, Si 25%", "motion": "stretches Si–O"}, {"frequency_cm-1": 996, "symmetry": "B2", "relative_intensity": null, "raman_active": true, "kinetic_energy": "O 54%, Si 46%", "motion": "stretches Si–O"}, {"frequency_cm-1": 1012, "symmetry": "E (⊥ c)", "relative_intensity": 1, "raman_active": true, "kinetic_energy": "O 70%, Si 30%", "motion": "stretches Si–O"}, {"frequency_cm-1": 1030, "symmetry": "A2", "relative_intensity": null, "raman_active": false, "kinetic_energy": "O 68%, Si 31%", "motion": "stretches Si–O"}, {"frequency_cm-1": 1032, "symmetry": "A1 (∥ c)", "relative_intensity": 48, "raman_active": true, "kinetic_energy": "O 61%, Si 38%", "motion": "stretches Si–O"}]}, "structure": {"cell": {"a": 8.506, "c": 5.229}, "sites": [["Ba", "4c", 0.1717, 0.6717, 0], ["V", "2a", 0, 0, 0.461], ["Si", "4c", 0.3704, 0.8704, 0.4778], ["O", "2a", 0, 0, 0.7722], ["O", "2b", 0.5, 0, 0.3656], ["O", "4c", 0.3714, 0.8714, 0.7826], ["O", "8d", 0.0775, 0.2055, 0.3456]], "relaxed_in": "r²SCAN+U (U = 1 eV on V)", "starting_structure": "a measured one from the Crystallography Open Database"}, "ground_state": {"method": "r²SCAN+U", "program": "dft", "energy_above_hull_meV_per_atom": 0, "magnetic_order": "antiferromagnetic", "kind_of_order_is_decided_in_this_method": false}, "notes_on_the_results": {"notes": ["The Born charges, as means over directions and each element's atoms, are 2.73 for Ba, 3.40 for V, 3.21 for Si and −1.91 for O. A line's dipole needn't follow from the mean Born charges, since their principal values run from −3.17 to −0.92 for O.", "The remaining notes are on the crystal's structure and ground state.", "The magnetic order is undecided, since the lowest states are too close to rank with confidence.", "The gap depends on the order: in r²SCAN+U and on the same k-points, another state, with a net moment of 1.0 μB per formula unit, has a gap that is 0.10 eV narrower."]}, "run_times": {"this_property": ["r²SCAN+U finite-difference Γ-point phonons with their ground state (26 atoms, 54 k-points, spin-polarised): 28 min on 16 vCPUs (AMD EPYC).", "r²SCAN+U single point with Berry-phase polarisation, 28 runs (26 atoms, 96 k-points, spin-polarised): 81 s to 3.2 min each on 16 vCPUs (AMD EPYC), summing to 64 min.", "HSE06 single point (26 atoms, 12 k-points, spin-polarised): 2.3 min on 16 vCPUs (AMD EPYC).", "HSE06 DFPT permittivity and Born charges with their ground state (26 atoms, 12 k-points, spin-polarised): 12 min on 32 vCPUs (AMD EPYC).", "Together these used 31 vCPU-hours."]}}